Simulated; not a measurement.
{"formula": "Mn2Nb3VO12", "space_group": "Pc", "property": "relaxed structure and formation energy", "method": {"name": "r²SCAN+U (U = 1.7 eV on Mn and 1 eV on V)", "program": "dft", "known_error": "On oxides and halides with a U in our tests, it missed measured formation enthalpies by 0.03 eV per atom and volumes by 1% on average. Its competing phases and elements may have used any of our builds. Put on one zero, their energies agreed within 0.13 meV per atom in nine of ten, but about one magnetic run in fifty ended in another state."}, "notes": ["A learned potential took the relaxation's first steps, and DFT finished it. No distortion of lower symmetry was looked for, except any that an order of spins or orbitals brings, so the crystal may be unstable against one.", "The hull is built from a list of measured and predicted phases of these elements, in the same method. Most of those were relaxed by a learned potential and then loosely by DFT, which in a few left the potential's cell as it was.", "The energies of the metals with a U, and of O₂, F₂ and Cl₂, each have a shift that is fitted to measured formation enthalpies.", "A label such as Mn1 counts that element's sites, in the structure's order.", "The formation energy is relative to Mn's fitted energy, bcc Nb, V's fitted energy and O₂'s fitted energy.", "Our list of phases has no other structure of this formula, so none was compared.", "In our tests on oxides of divalent Mn or Ni, the gap in r²SCAN with a U was mostly too narrow, by up to 1.8 eV.", "r²SCAN+U can choose the wrong magnetic order, or give one to a crystal that really has none."], "caution": "Some of these results are doubtful; see the notes after them.", "values": {"formation_energy_eV_per_atom": -2.721, "energy_above_hull_meV_per_atom": 8, "band_gap_eV": 1.49, "gap_is_direct": false, "least_direct_gap_eV": 1.51, "density_g_per_cm3": 5.09, "volume_Å3_per_atom": 11.44, "magnetic_order": "ferromagnetic", "kind_of_order_is_decided_in_this_method": false, "net_moment_μB_per_formula_unit": 10.0, "dimensions_of_bonding": 3, "is_polar": true, "nearest_neighbours_Å": {"V–O": 1.66, "Nb–O": 1.8, "Mn–O": 2.11}, "neighbours": {"Mn1 and Mn2": "6 O at 2.11 to 2.25 Å [MnO₆ octahedron, angles 78 to 108°]", "Nb1 and Nb2": "6 O at 1.80 to 2.32 Å [NbO₆ octahedron, uneven bonds, angles 74 to 106°]", "Nb3": "6 O (5 at 1.81 to 2.08 and 1 at 2.33 Å) [NbO₆ octahedron, uneven bonds, angles 74 to 106°]", "V": "6 O (5 at 1.66 to 2.02 and 1 at 2.42 Å) [VO₆ octahedron, uneven bonds, angles 76 to 105°]", "O1": "2 V at 1.78 and 2.42 Å and 1 Nb at 2.10 Å", "O2, O6 and O7": "1 Nb at 1.80 to 1.82 Å and 2 Mn at 2.11 to 2.23 Å", "O3 and O9": "2 Nb at 1.92 to 2.08 Å and 1 Mn at 2.14 to 2.15 Å", "O4": "1 V at 1.79 Å, 1 Nb at 2.10 Å and 1 Mn at 2.14 Å", "O5 and O11": "3 Nb (2 at 1.95 to 2.06 and 1 at 2.32 to 2.33 Å, the nearest two 132° apart)", "O8": "2 Nb at 1.93 and 2.24 Å and 1 V at 2.00 Å", "O10": "1 Nb at 1.91 Å, 1 V at 2.02 Å and 1 Mn at 2.11 Å", "O12": "1 V at 1.66 Å and 2 Mn at 2.16 and 2.25 Å"}, "shortest_distances_of_other_pairs_Å": {"Nb–V": 3.23, "Mn–Mn": 3.25, "Nb–Nb": 3.28, "Mn–V": 3.41, "Mn–Nb": 3.46, "V–V": 3.82}, "lowest_mixture_of_other_formulas": [{"formula": "MnNb2O6", "space_group": "Pbcn", "share_of_atoms": 0.667, "formation_energy_eV_per_atom": -2.861, "structure_is_from": "the Materials Project"}, {"formula": "Mn2V2O7", "space_group": "C2/m", "share_of_atoms": 0.204, "formation_energy_eV_per_atom": -2.33}, {"formula": "NbVO5", "space_group": "Pnma", "share_of_atoms": 0.13, "formation_energy_eV_per_atom": -2.678, "structure_is_from": "the Materials Project"}], "energy_above_that_mixture_meV_per_atom": 8}, "structure": {"cell": {"a": 5.011, "b": 14.291, "c": 5.754, "beta": 90.25}, "sites": [["Mn", "2a", 0, 0.2442, 0], ["Mn", "2a", 0.4949, 0.2437, 0.6364], ["Nb", "2a", 0.0051, 0.4104, 0.5025], ["Nb", "2a", 0.4891, 0.0834, 0.1425], ["Nb", "2a", 0.5058, 0.41, 0.1309], ["V", "2a", 0.9855, 0.0877, 0.5018], ["O", "2a", 0.1466, -0.0003, 0.1713], ["O", "2a", 0.1542, 0.3284, 0.703], ["O", "2a", 0.1849, 0.3464, 0.2186], ["O", "2a", 0.2844, 0.1472, 0.4174], ["O", "2a", 0.3314, 0.4948, 0.442], ["O", "2a", 0.3498, 0.1663, 0.9356], ["O", "2a", 0.6563, 0.3283, 0.9308], ["O", "2a", 0.6608, 0.0093, 0.4513], ["O", "2a", 0.6838, 0.3458, 0.4175], ["O", "2a", 0.8067, 0.1495, 0.2257], ["O", "2a", 0.8315, 0.4943, 0.1925], ["O", "2a", 0.851, 0.1611, 0.6928]], "relaxed_in": "r²SCAN+U (U = 1.7 eV on Mn and 1 eV on V)", "before_relaxation": {"source": "a calculated one from the Open Quantum Materials Database", "space_group": "Pc", "cell": {"a": 5.034, "b": 14.329, "c": 5.752, "beta": 90.16}, "sites": [["Mn", "2a", 0, 0.2435, 0], ["Mn", "2a", 0.4983, 0.2433, 0.6407], ["Nb", "2a", 0.0007, 0.4096, 0.5079], ["Nb", "2a", 0.4902, 0.0834, 0.1466], ["Nb", "2a", 0.5017, 0.4094, 0.1319], ["V", "2a", 0.9888, 0.0869, 0.5012], ["O", "2a", 0.1514, 0.0006, 0.1843], ["O", "2a", 0.1565, 0.3276, 0.7105], ["O", "2a", 0.1797, 0.3445, 0.2213], ["O", "2a", 0.2934, 0.1479, 0.4261], ["O", "2a", 0.3266, 0.4947, 0.4417], ["O", "2a", 0.3513, 0.1672, 0.9374], ["O", "2a", 0.6588, 0.3273, 0.9301], ["O", "2a", 0.6684, 0.0085, 0.4541], ["O", "2a", 0.6787, 0.3441, 0.4208], ["O", "2a", 0.8133, 0.1502, 0.231], ["O", "2a", 0.8264, 0.4943, 0.1991], ["O", "2a", 0.8525, 0.1611, 0.6981]]}}, "notes_on_the_results": {"notes": ["The lowest orders that were compared lie within 1 meV per magnetic atom of each other, so in this method the crystal would order only below about 10 K, if at all, unless other pairs of spins couple more strongly.", "Through its 6 O, each Mn shares edges with 2 Mn, and corners with 6 Nb and 2 V. Through their 6 O, Nb1 and Nb3 each share edges with 2 Nb, and corners with 4 Mn and 4 Nb (Nb–O–Nb 128 to 132°). Through its 6 O, Nb2 shares edges with 2 V, and corners with 4 Mn, 2 Nb (Nb–O–Nb 127°) and 2 V. Through its 6 O, V shares edges with 2 Nb, and corners with 4 Mn, 2 Nb and 2 V (V–O–V 130°).", "The magnetic order is undecided, since the lowest states are too close to rank with confidence.", "The gap depends on the order: in r²SCAN+U and on the same k-points, another state, with opposed spins and no net moment, has a gap that is 0.20 eV wider.", "Occupations of the d shells' natural orbitals, out of 1 for each spin, with U = 1.7 eV on Mn and 1 eV on V: Mn1, majority 0.99 × 3, 0.97, 0.96 and minority 0.09, 0.08, 0.03 × 3; Mn2, majority 0.99 × 3, 0.97, 0.96 and minority 0.09, 0.08, 0.03 × 3; V, majority 0.38, 0.37, 0.36, 0.32, 0.28 and minority 0.35, 0.34, 0.27, 0.25, 0.23.", "The band gap is indirect, from a point near k = (0.36, 0, −0.26) to a point near k = (0.24, 0.43, −0.47). Both edges of the gap belong to the majority spin. The least direct gap within one spin lies at a point near k = (0.33, 0, −0.38). Here k is in the reciprocal axes of the conventional cell."]}, "run_times": {"relaxation_and_ground_state": ["The learned potential PET-OMat, first guess at the structure, which DFT may not use (36 atoms): 15 s on 4 vCPUs (AMD EPYC).", "r²SCAN+U single point, 34 runs (spin-polarised): from 15 s (36 atoms, 24 k-points, light settings) to 95 s (36 atoms, 96 k-points) on 16 vCPUs (AMD EPYC), summing to 20 min.", "r²SCAN+U relaxation, 3 runs (36 atoms, 24 k-points, spin-polarised): from 31 s to 43 s (both of those: 5 steps) on 16 vCPUs (AMD EPYC), summing to 1.9 min.", "r²SCAN+U single point with band energies, 3 runs (36 atoms, 96 k-points, spin-polarised): from 57 s (bands at 10 k-points) to 1.8 min (bands at 66 k-points) on 16 vCPUs (AMD EPYC), summing to 4.2 min.", "Together these used 7.1 vCPU-hours."]}}